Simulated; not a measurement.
{"formula": "Cu2Ag", "space_group": "I4/mmm", "property": "relaxed structure and formation energy", "method": {"name": "r²SCAN", "program": "dft", "known_error": "On alloys and other crystals with few anions or none in our tests, it missed measured formation enthalpies by 0.05 eV per atom and volumes by 1.5% on average. Its competing phases and elements may have used any of our builds. Put on one zero, their energies agreed within 0.13 meV per atom in nine of ten, but about one magnetic run in fifty ended in another state."}, "notes": ["A learned potential took the relaxation's first steps, and DFT finished it. No distortion of lower symmetry was looked for, except any that an order of spins or orbitals brings, so the crystal may be unstable against one.", "The hull is built from a list of measured and predicted phases of these elements, in the same method. Most of those were relaxed by a learned potential and then loosely by DFT, which in a few left the potential's cell as it was.", "In our tests the cohesive energies of 22 transition metals missed by 0.4 eV per atom on average, and a compound carries its elements' errors in proportion.", "The states at the Fermi level are averaged over about 0.1 eV.", "A label such as Cu1 counts that element's sites, in the structure's order.", "The formation energy is relative to fcc Cu and fcc Ag.", "Our list of phases has no other structure of this formula, so none was compared."], "structure": {"cell": {"a": 2.842, "c": 29.895}, "sites": [["Cu", "4e", 0, 0, 0.1309], ["Cu", "4e", 0, 0, 0.2262], ["Cu", "4e", 0, 0, 0.3214], ["Ag", "2a", 0, 0, 0], ["Ag", "4e", 0, 0, 0.4292]], "relaxed_in": "r²SCAN", "before_relaxation": {"source": "a calculated one from the Open Quantum Materials Database", "space_group": "I4/mmm", "cell": {"a": 2.78, "c": 32.273}, "sites": [["Cu", "4e", 0, 0, 0.1281], ["Cu", "4e", 0, 0, 0.2255], ["Cu", "4e", 0, 0, 0.3233], ["Ag", "2a", 0, 0, 0], ["Ag", "4e", 0, 0, 0.4313]]}}, "values": {"formation_energy_eV_per_atom": 0.052, "energy_above_hull_meV_per_atom": 52, "cohesive_energy_eV_per_atom": 3.5, "band_gap_eV": 0.0, "states_at_fermi_level_per_eV_per_atom": 0.3, "unenhanced_sommerfeld_coefficient_mJ_per_K2_per_mol_of_atoms": 0.7, "density_g_per_cm3": 9.7, "volume_Å3_per_atom": 13.41, "magnetic_order": "none", "dimensions_of_bonding": 3, "is_polar": false, "nearest_neighbours_Å": {"Cu–Cu": 2.46, "Cu–Ag": 2.7, "Ag–Ag": 2.84}, "neighbours": {"Cu1": "9 Cu (4 at 2.46, 4 at 2.84 and 1 at 2.85 Å) and 4 Ag at 2.70 Å", "Cu2": "14 Cu (8 at 2.46, 4 at 2.84 and 2 at 2.85 Å)", "Cu3": "13 Cu (8 at 2.46, 4 at 2.84 and 1 at 2.85 Å)", "Ag1": "12 Ag (4 at 2.84 and 8 at 2.92 Å) [cuboctahedron]", "Ag2": "4 Cu at 2.70 Å and 8 Ag (4 at 2.84 and 4 at 2.92 Å)"}, "lowest_mixture_of_other_formulas": [{"formula": "Cu", "share_of_atoms": 0.667}, {"formula": "Ag", "share_of_atoms": 0.333}], "energy_above_that_mixture_meV_per_atom": 52}, "notes_on_the_results": {"notes": ["No lower state came from starting with parallel spins."]}, "run_times": {"relaxation_and_ground_state": ["The learned potential PET-MAD, first guess at the structure, which DFT may not use (9 atoms): 18 s on 4 vCPUs (AMD EPYC).", "r²SCAN single point, 5 runs (9 atoms): from 5 s (324 k-points, light settings) to 18 s (324 k-points, spin-polarised, light settings) on 4 vCPUs, summing to 48 s.", "r²SCAN relaxation (9 atoms, 400 k-points, 5 steps): 14 s on 4 vCPUs (AMD EPYC 9R45).", "r²SCAN relaxation (9 atoms, 784 k-points, 6 steps): 9 s on 16 vCPUs (AMD EPYC).", "r²SCAN single point with band energies (9 atoms, 400 k-points, bands at 198 k-points): 17 s on 4 vCPUs (Intel Xeon 6975P-C).", "Together these used 8.9 vCPU-minutes."]}}